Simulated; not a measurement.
{"formula": "Gd2SiO5", "space_group": "C2/c", "property": "Mössbauer parameters", "of": {"nucleus": "155Gd"}, "method": {"name": "r²SCAN", "program": "dft", "known_error": "In our tests its isomer shifts missed 17 measured ones by 0.02 mm/s on average, of a range of 0.7."}, "notes": ["The parameters are for atoms at rest. Velocities are for the γ ray of 86.5 keV. The coupling is eQVzz, for the ground level's tabulated quadrupole moment Q of +1270 mb (Stone, IAEA, INDC(NDS)-0833, 2021). A site's number counts its element's sites in the structure's order.", "The isomer shift is against a source in SmPd₃, from the density at the nucleus by a straight line that is fitted to the measured shifts of 17 sites. Thirteen of those sites are in closely related silicides, and none is in an oxide. In our tests on three metals, Vzz was 0.4 to 1.6 times the measured one.", "Spin–orbit coupling is left out, which can move the gradients at and beside Gd. In our tests it moved some heavy elements' by next to nothing, and Bi's in Bi₂Se₃ by over half.", "The gradients are those of the magnetic state, whose order, uneven filling of the orbitals or slight distortion can give a site a gradient or an asymmetry that the structure's symmetry forbids.", "The remaining notes are on the crystal's structure and ground state.", "The gap in r²SCAN is typically 20 to 30% too narrow, by our tests.", "r²SCAN can choose the wrong magnetic order, or give one to a crystal that really has none."], "structure": {"cell": {"a": 14.57, "b": 6.811, "c": 10.578, "beta": 122.15}, "sites": [["Gd", "8f", 0.0369, 0.246, 0.4641], ["Gd", "8f", 0.1422, 0.1253, 0.8338], ["Si", "8f", 0.1806, 0.4102, 0.3089], ["O", "8f", 0.0181, 0.0947, 0.8978], ["O", "8f", 0.0909, 0.4966, 0.6465], ["O", "8f", 0.1186, 0.2138, 0.3174], ["O", "8f", 0.1987, 0.4367, 0.9388], ["O", "8f", 0.2049, 0.1433, 0.6729]], "relaxed_in": "r²SCAN", "starting_structure": "a calculated one from the Open Quantum Materials Database"}, "values": {"sites": {"Gd1": {"isomer_shift_mm_per_s": 0.55, "quadrupole_coupling_mm_per_s": 7.38, "Vzz_1e21_V_per_m2": 16.8, "asymmetry": 0.29, "Vzz_axis": "at 52° to its shortest bond (to O)"}, "Gd2": {"isomer_shift_mm_per_s": 0.51, "quadrupole_coupling_mm_per_s": 7.04, "Vzz_1e21_V_per_m2": 16.0, "asymmetry": 0.66, "Vzz_axis": "at 80° to its shortest bond (to O)"}}, "mean_isomer_shift_mm_per_s": 0.53}, "ground_state": {"method": "r²SCAN", "program": "dft", "energy_above_hull_meV_per_atom": 0, "magnetic_order": "antiferromagnetic"}, "notes_on_the_results": {"notes": ["No hyperfine field is given, since in our tests at Eu and Gd its contact part was 3 to 8 times the whole measured field."]}, "run_times": {"this_property": ["r²SCAN single point with electric field gradients (32 atoms, 100 k-points, spin-polarised): 69 s on 16 vCPUs (AMD EPYC)."]}}